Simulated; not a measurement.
{"formula": "Cr3C2", "space_group": "Pnma", "property": "relaxed structure and ground state", "method": {"name": "PBEsol", "program": "dft", "in_general": "The crystal is relaxed with density functional theory in a plane-wave PAW code, using PBEsol, a GGA functional, with spin. DFT starts from a learned potential's guess (PET-MAD or PET-OMat) where that lies near the starting structure, and from the starting structure too where the guess goes far. A few collinear magnetic orders are tried wherever a moment survives, and the relaxation keeps the starting symmetry unless such an order lowers it. All this is at 0 K, for perfectly ordered crystals, without zero-point energy, spin–orbit coupling, a Hubbard U or long-range dispersion forces."}, "structure": {"cell": {"a": 5.422, "b": 2.761, "c": 11.352}, "sites": [["Cr", "4c", 0.0144, 0.25, 0.0972], ["Cr", "4c", 0.1857, 0.25, 0.7264], ["Cr", "4c", 0.3677, 0.25, 0.9318], ["C", "4c", 0.0981, 0.25, 0.2976], ["C", "4c", 0.2389, 0.25, 0.5488]], "relaxed_in": "PBEsol", "starting_structure": "a measured one from the Crystallography Open Database", "before_relaxation": {"space_group": "Pnma", "cell": {"a": 5.533, "b": 2.829, "c": 11.472}, "sites": [["Cr", "4c", 0.0163, 0.25, 0.0983], ["Cr", "4c", 0.1808, 0.25, 0.7265], ["Cr", "4c", 0.3691, 0.25, 0.9313], ["C", "4c", 0.0993, 0.25, 0.2939], ["C", "4c", 0.2404, 0.25, 0.5469]]}}, "values": {"volume_Å3_per_atom": 8.5, "density_g_per_cm3": 7.04, "formation_energy_eV_per_atom": -0.21, "band_gap_eV": 0.0, "magnetic_order": "none"}, "measured": ["Measured at an unlisted temperature: a = 5.533 Å, b = 2.829 Å and c = 11.472 Å (Acta Chemica Scandinavica, 1969; COD 9009906). The relaxed volume is 5.4% smaller. In the measured cell, the relaxed fractional coordinates put every atom within 0.05 Å of its measured place."], "notes_on_the_results": {"notes": ["Relaxed Cr₃C₂: space group Pnma, 20 atoms in the primitive cell, 8.50 Å³ per atom, 7.04 g/cm³", "Neighbours: Cr1 has 5 C at 2.00 to 2.55 Å and 11 Cr at 2.51 to 2.76 Å. Cr2 has 5 C (2 at 1.98, 1 at 2.04 and 2 at 2.09 Å) and 10 Cr at 2.49 to 2.76 Å. Cr3 has 5 C (2 at 2.00, 1 at 2.02 and 2 at 2.06 Å) and 9 Cr at 2.49 to 2.76 Å. C1 has 8 Cr at 1.98 to 2.55 Å. C2 has 7 Cr at 2.00 to 2.23 Å.", "Formation energy: −0.210 eV per atom, from bcc Cr (space group Im-3m) and graphite (space group P6_3/mmc).", "Magnetism: no moments. No lower state came from starting with parallel or opposed spins.", "Band gap (PBEsol): none, so it is a metal. The density of states at the Fermi level, averaged over about 0.1 eV, is 0.74 per eV per atom."]}, "run_times": {"this_calculation": ["PBEsol single point, 24 runs (20 atoms): from 10 s (200 k-points, light settings) to 8.5 min (180 k-points, spin-polarised, light settings) on 4 vCPUs, summing to 59 min.", "PBEsol single point, 8 runs: from 5 s (20 atoms, 546 k-points) to 1.9 min (40 atoms, 112 k-points, spin-polarised, light settings) on 16 vCPUs, summing to 7.9 min.", "PBEsol relaxation (20 atoms, 252 k-points, 7 steps): 21 s on 16 vCPUs (AMD EPYC).", "PBEsol single point with band energies (20 atoms, 288 k-points, bands at 242 k-points): 13 s on 16 vCPUs (AMD EPYC).", "Together these used 6.2 vCPU-hours."]}}